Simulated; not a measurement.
{"formula": "Zr6AlSb2", "space_group": "P-62m", "property": "optical response and colour of a metal", "method": {"name": "r²SCAN", "program": "dft", "known_error": "In our tests on 21 metals, its reflectance near 633 nm missed the measured one by 4 percentage points in the median, but by 19 to 28 in copper, TiN and AuAl₂, and in an earlier test by 38 in VN."}, "notes": ["The spectrum is that of independent particles, without local fields or spin–orbit coupling. The free electrons' damping isn't calculated, but taken as 0.1 eV. The transitions between bands are smeared by 0.1 eV, and their lifetimes, which would smooth peaks and dips, are left out.", "A reflectance is a flat surface's at normal incidence, and the colour is that of its mirror reflection in daylight. They and ε are means over polarisations. The film is free-standing and has that mean ε, and the sunlight is AM1.5G. The sphere is far smaller than the wavelength, and a value for a range is a mean over photon energy. The dip is the lowest clear local minimum from 390 to 750 nm, and its place is only rough.", "The lowest plasmon is taken as the first energy at which ε₁ rises through zero with an ε₂ under 2, or under 5 if that zero is sharp. The strongest peak of energy loss can lie far higher. Over 8 eV ε₁ often grazes zero, so the plasmon can be many eV wide, and another zero could have counted. Its energy hasn't been tested against measurement."], "structure": {"cell": {"a": 7.624, "c": 3.986}, "sites": [["Zr", "3f", 0.4017, 0, 0], ["Zr", "3g", 0.7558, 0, 0.5], ["Al", "1a", 0, 0, 0], ["Sb", "2d", "1/3", "2/3", 0.5]], "relaxed_in": "r²SCAN", "starting_structure": "a calculated one from the Alexandria database"}, "values": {"unscreened_plasma_energy_of_free_electrons_eV": 2.0, "least_unscreened_plasma_energy_over_polarisations_eV": 1.39, "polarisation_of_plasmon_and_onset": "along c", "lowest_plasmon_eV": 16.54, "interband_onset_eV": null, "reflectance_percent": {"450 nm": 45, "550 nm": 46, "633 nm": 60, "650 nm": 60}, "permittivity_at_633_nm": {"ε1": -4.9, "ε2": 21}, "dip_in_reflectance": {"wavelength_nm": 480, "reflectance_percent": 42}, "interband_ε2": {"0.5 eV": 32, "0.75 eV": 35, "1 eV": 32, "1.25 eV": 36, "1.5 eV": 35, "2 eV": 19, "3 eV": 14, "5 eV": 6.9}, "plasmonic_quality_−ε1/ε2_at_633_nm": 0.23, "colour_CIELAB": {"L*": 75, "a*": 9, "b*": 5, "C*": 10}, "sunlight_absorbed_by_an_opaque_piece_percent": 46, "daylight_through_a_10_nm_film_percent": 30, "width_of_hyperbolic_range_eV": 0.0, "absorption_of_a_small_sphere_in_water_um2_per_um3": {"400 to 700 nm": 15, "700 to 1350 nm": 3.8}, "mean_interband_ε2_from_800_to_2500_nm": 34}, "ground_state": {"method": "r²SCAN", "program": "dft", "energy_above_hull_meV_per_atom": 0, "magnetic_order": "none"}, "notes_on_the_results": {"notes": ["The free electrons' plasma energy is 2.00 eV (1.4 across c and 2.8 along c). The plasmon is given for light polarised along c, where the crystal conducts best. That polarisation's ε₁ first rises through zero at 0.47 eV, but with an ε₂ of 26 that is too damped to count as a plasmon. The lowest zero that is sharp, or has little loss, is the plasmon at 16.54 eV.", "Up to 8 eV, the mean ε₂ of the transitions between bands has local peaks of 37 at 1.4 eV, 16 at 3.8 eV and 9.4 at 6.9 eV. For light polarised along c, the ε₂ of the transitions between bands is already over 1 at 0.3 eV, the lowest energy that is looked at, so no onset is given. A clear window, in which it stays under 1 just above the plasmon, is looked for only where the plasmon lies under 5 eV.", "At 633 nm, depending on the polarisation, it reflects 61% across c and 57% along c, a contrast of 3 points by the unrounded values.", "Between 0.5 and 5 eV, a small sphere of it in water absorbs with its most prominent peak at 4.92 eV, where its cross-section for each volume is 62 μm² per μm³ and ε is −0.26 + 6.5i for the polarisation that absorbs most. The sphere's plasmon needs ε₁ near −3.5 and a small ε₂.", "From 1.55 eV to 1.86 eV, ε₁ is negative for one polarisation and positive for another, and that is the widest of several such stretches. But to count as hyperbolic it has to be larger in size than ε₂ in both, and no such range is 0.05 eV wide. Within that stretch it comes nearest at 1.80 eV, where ε is −2.1 + 26i across c and 2.3 + 27i along c."]}, "run_times": {"this_property": ["r²SCAN single point with independent-particle optics (9 atoms, 396 k-points, 87 empty bands): 17 min on 4 vCPUs (AMD EPYC)."]}}